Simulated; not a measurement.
{"material": "amorphous Sr₀.₇Nb₀.₃O₁.₄₅ on GaN", "family": "amorphous insulators on GaN and silicon carbide", "design": {"channel": "GaN", "host": "Sr", "guest": "Nb", "share": 0.3, "nitrogen": 0}, "what": "one periodic stack of partly crystallised Sr₀.₇Nb₀.₃O₁.₄₅ and GaN(0001), with two interfaces", "formula": "Ga120Nb12Sr28H18N120O67", "method": "Quenched from the melt with the learned potential PET-MAD, and partly relaxed in r²SCAN with the channel's inner planes held. The barriers use this stack's line-up, HSE06 edges for the channel, and dielectric-dependent PBE0 edges for the vibrating glass. The channel is two mirrored halves, whose backs are capped with hydrogen and face each other across a gap.", "check_against_measurements": {"summary": "Barriers for holes were compared with 18 photoemission values from three groups, mostly of simple oxides on GaN. A change of insulator within one group's values was 0.63 eV off, against 1.03 eV for predicting no change, but among the metal oxides alone it was hardly better than predicting no change. Barriers for electrons failed the same check (1.6 eV off, no better than no change), and oxynitrides, the interface's own dipole and the other properties are unchecked.", "properties": {"barrier for holes": {"bar": "missed, with an error in a change of 0.63 eV, where 0.5 was allowed and predicting no change gives 1.03", "least_change_taken_as_resolved": "0.65 eV"}}, "failed": {"barrier for electrons": "an error in a change of 1.63 eV, against a bar of 0.50 and 1.60 for predicting no change"}}, "known_limit": "Against 12 measured cases on GaN and SiC, ten of this method's conduction edges were within about 0.8 eV, as often high as low. MgO's was about 3 eV too low, and that of an oxide of Al and Ti 1.5 eV too high. So a change in the barrier for electrons between insulators was no better than predicting none.", "caveats": ["By our own rule, a cell is partly crystallised if its cations' strongest Bragg peak is over half a perfect crystal's. Glassy ones have 0.15 to 0.4 of it, and some lie between.", "The hybrid's gaps of these glasses can miss those of real films by about 2 eV either way. Silica's is 9.9 eV against a measured 8.9 (Afanas'ev and Stesmans, 2000), and MgO's barriers on GaN are 2.3 eV for holes and 0.1 for electrons, against a measured 1.2 and 2.8 (Supardan and colleagues, 2019)."], "quench_ps": 13.8, "partly_crystallised": true, "strongest_bragg_peak_of_the_cations": 0.504, "barriers_ev": {"electrons": 2.03, "holes": 0.285}, "r2scan_gap_at_one_k_point_ev": 1.665, "largest_force_left_ev_angstrom": 0.142, "structure_from_learned_potential": {"lattice_angstrom": [[9.567, 5.524, 0.0], [-9.567, 5.524, 0.0], [0.0, 0.0, 50.007]], "sites_fractional": [["Ga", 0.0122, 0.5024, 0.5643], ["Ga", 0.166, 0.8312, 0.5622], ["Ga", 0.0007, 0.0114, 0.5634], ["Ga", 0.1671, 0.3351, 0.5537], ["Ga", 0.3362, 0.6791, 0.5633], ["Ga", 0.3413, 0.1678, 0.5623], ["Ga", 0.4934, 0.4943, 0.563], ["Ga", 0.6751, 0.8375, 0.5622], ["Ga", 0.5012, 0.9999, 0.5509], ["Ga", 0.6653, 0.3373, 0.5628], ["Ga", 0.8348, 0.6684, 0.5556], ["Ga", 0.8259, 0.161, 0.5626], ["N", 0.1681, 0.6681, 0.5479], ["N", 0.3306, 0.997, 0.5473], ["N", 0.1739, 0.1693, 0.5483], ["N", 0.3332, 0.5081, 0.5488], ["N", 0.5082, 0.8346, 0.5472], ["N", 0.501, 0.3356, 0.5478], ["N", 0.663, 0.6623, 0.549], ["N", 0.8355, 0.0028, 0.5475], ["N", 0.6665, 0.1729, 0.5474], ["N", 0.8409, 0.5018, 0.55], ["N", 0.0006, 0.841, 0.5494], ["N", 0.9948, 0.3286, 0.5486], ["Ga", 0.1668, 0.6665, 0.5097], ["Ga", 0.3302, 0.9996, 0.5081], ["Ga", 0.1674, 0.1649, 0.5088], ["Ga", 0.3355, 0.5032, 0.509], ["Ga", 0.5009, 0.8304, 0.5082], ["Ga", 0.5002, 0.3336, 0.5095], ["Ga", 0.6647, 0.6659, 0.5092], ["Ga", 0.8337, 0.0004, 0.5094], ["Ga", 0.6697, 0.1704, 0.5083], ["Ga", 0.8347, 0.4987, 0.5096], ["Ga", 0.0016, 0.8361, 0.5093], ["Ga", 0.9972, 0.3328, 0.509], ["N", 0.0, 0.5, 0.4963], ["N", 0.1667, 0.8333, 0.4963], ["N", 0.0, 0.0, 0.4963], ["N", 0.1667, 0.3333, 0.4963], ["N", 0.3333, 0.6667, 0.4963], ["N", 0.3333, 0.1667, 0.4963], ["N", 0.5, 0.5, 0.4963], ["N", 0.6667, 0.8333, 0.4963], ["N", 0.5, 0.0, 0.4963], ["N", 0.6667, 0.3333, 0.4963], ["N", 0.8333, 0.6667, 0.4963], ["N", 0.8333, 0.1667, 0.4963], ["Ga", 0.0, 0.5, 0.4572], ["Ga", 0.1667, 0.8333, 0.4572], ["Ga", 0.0, 0.0, 0.4572], ["Ga", 0.1667, 0.3333, 0.4572], ["Ga", 0.3333, 0.6667, 0.4572], ["Ga", 0.3333, 0.1667, 0.4572], ["Ga", 0.5, 0.5, 0.4572], ["Ga", 0.6667, 0.8333, 0.4572], ["Ga", 0.5, 0.0, 0.4572], ["Ga", 0.6667, 0.3333, 0.4572], ["Ga", 0.8333, 0.6667, 0.4572], ["Ga", 0.8333, 0.1667, 0.4572], ["N", 0.1667, 0.6667, 0.4444], ["N", 0.3333, 1.0, 0.4444], ["N", 0.1667, 0.1667, 0.4444], ["N", 0.3333, 0.5, 0.4444], ["N", 0.5, 0.8333, 0.4444], ["N", 0.5, 0.3333, 0.4444], ["N", 0.6667, 0.6667, 0.4444], ["N", 0.8333, 1.0, 0.4444], ["N", 0.6667, 0.1667, 0.4444], ["N", 0.8333, 0.5, 0.4444], ["N", 0.0, 0.8333, 0.4444], ["N", 1.0, 0.3333, 0.4444], ["Ga", 0.1667, 0.6667, 0.4053], ["Ga", 0.3333, 1.0, 0.4053], ["Ga", 0.1667, 0.1667, 0.4053], ["Ga", 0.3333, 0.5, 0.4053], ["Ga", 0.5, 0.8333, 0.4053], ["Ga", 0.5, 0.3333, 0.4053], ["Ga", 0.6667, 0.6667, 0.4053], ["Ga", 0.8333, 1.0, 0.4053], ["Ga", 0.6667, 0.1667, 0.4053], ["Ga", 0.8333, 0.5, 0.4053], ["Ga", 0.0, 0.8333, 0.4053], ["Ga", 1.0, 0.3333, 0.4053], ["N", 0.0, 0.5, 0.3925], ["N", 0.1667, 0.8333, 0.3925], ["N", 0.0, 0.0, 0.3925], ["N", 0.1667, 0.3333, 0.3925], ["N", 0.3333, 0.6667, 0.3925], ["N", 0.3333, 0.1667, 0.3925], ["N", 0.5, 0.5, 0.3925], ["N", 0.6667, 0.8333, 0.3925], ["N", 0.5, 0.0, 0.3925], ["N", 0.6667, 0.3333, 0.3925], ["N", 0.8333, 0.6667, 0.3925], ["N", 0.8333, 0.1667, 0.3925], ["Ga", 0.0, 0.5, 0.3533], ["Ga", 0.1667, 0.8333, 0.3533], ["Ga", 0.0, 0.0, 0.3533], ["Ga", 0.1667, 0.3333, 0.3533], ["Ga", 0.3333, 0.6667, 0.3533], ["Ga", 0.3333, 0.1667, 0.3533], ["Ga", 0.5, 0.5, 0.3533], ["Ga", 0.6667, 0.8333, 0.3533], ["Ga", 0.5, 0.0, 0.3533], ["Ga", 0.6667, 0.3333, 0.3533], ["Ga", 0.8333, 0.6667, 0.3533], ["Ga", 0.8333, 0.1667, 0.3533], ["N", 0.1667, 0.6667, 0.3405], ["N", 0.3333, 1.0, 0.3405], ["N", 0.1667, 0.1667, 0.3405], ["N", 0.3333, 0.5, 0.3405], ["N", 0.5, 0.8333, 0.3405], ["N", 0.5, 0.3333, 0.3405], ["N", 0.6667, 0.6667, 0.3405], ["N", 0.8333, 1.0, 0.3405], ["N", 0.6667, 0.1667, 0.3405], ["N", 0.8333, 0.5, 0.3405], ["N", 0.0, 0.8333, 0.3405], ["N", 1.0, 0.3333, 0.3405], ["H", 0.3333, 1.0, 0.3201], ["H", 0.1667, 0.1667, 0.3201], ["H", 0.3333, 0.5, 0.3201], ["H", 0.5, 0.8333, 0.3201], ["H", 0.6667, 0.6667, 0.3201], ["H", 0.6667, 0.1667, 0.3201], ["H", 0.8333, 0.5, 0.3201], ["H", 0.0, 0.8333, 0.3201], ["H", 1.0, 0.3333, 0.3201], ["Ga", 0.0036, 0.513, 0.9989], ["Ga", 0.1675, 0.8369, 0.006], ["Ga", 0.0133, 0.0059, 0.9988], ["Ga", 0.1698, 0.3365, 0.0076], ["Ga", 0.3345, 0.6632, 0.9986], ["Ga", 0.3396, 0.19, 0.0004], ["Ga", 0.486, 0.4782, 0.0041], ["Ga", 0.6581, 0.832, 0.9981], ["Ga", 0.5052, 0.0156, 0.9975], ["Ga", 0.6787, 0.3378, 0.9991], ["Ga", 0.8242, 0.6679, 0.9963], ["Ga", 0.841, 0.1686, 0.9947], ["N", 0.1741, 0.6731, 0.0134], ["N", 0.3331, 0.0117, 0.0108], ["N", 0.1691, 0.1704, 0.0152], ["N", 0.3342, 0.5025, 0.0157], ["N", 0.4952, 0.8405, 0.0113], ["N", 0.5135, 0.3298, 0.0155], ["N", 0.654, 0.6602, 0.0115], ["N", 0.8367, 0.9977, 0.0102], ["N", 0.6775, 0.1698, 0.0116], ["N", 0.8367, 0.5094, 0.0122], ["N", 0.9964, 0.8312, 0.0122], ["N", 0.002, 0.3399, 0.0115], ["Ga", 0.1677, 0.6657, 0.0524], ["Ga", 0.3357, 0.003, 0.0518], ["Ga", 0.1665, 0.1651, 0.0536], ["Ga", 0.3347, 0.5022, 0.0539], ["Ga", 0.4996, 0.8346, 0.0507], ["Ga", 0.5025, 0.3326, 0.0534], ["Ga", 0.6661, 0.667, 0.0511], ["Ga", 0.8334, 0.0002, 0.0501], ["Ga", 0.6687, 0.1673, 0.0508], ["Ga", 0.8331, 0.5016, 0.0511], ["Ga", 0.9971, 0.8322, 0.0519], ["Ga", 0.9971, 0.3333, 0.0517], ["N", 0.0, 0.5, 0.0647], ["N", 0.1667, 0.8333, 0.0647], ["N", 0.0, 0.0, 0.0647], ["N", 0.1667, 0.3333, 0.0647], ["N", 0.3333, 0.6667, 0.0647], ["N", 0.3333, 0.1667, 0.0647], ["N", 0.5, 0.5, 0.0647], ["N", 0.6667, 0.8333, 0.0647], ["N", 0.5, 0.0, 0.0647], ["N", 0.6667, 0.3333, 0.0647], ["N", 0.8333, 0.6667, 0.0647], ["N", 0.8333, 0.1667, 0.0647], ["Ga", 0.0, 0.5, 0.1039], ["Ga", 0.1667, 0.8333, 0.1039], ["Ga", 0.0, 0.0, 0.1039], ["Ga", 0.1667, 0.3333, 0.1039], ["Ga", 0.3333, 0.6667, 0.1039], ["Ga", 0.3333, 0.1667, 0.1039], ["Ga", 0.5, 0.5, 0.1039], ["Ga", 0.6667, 0.8333, 0.1039], ["Ga", 0.5, 0.0, 0.1039], ["Ga", 0.6667, 0.3333, 0.1039], ["Ga", 0.8333, 0.6667, 0.1039], ["Ga", 0.8333, 0.1667, 0.1039], ["N", 0.1667, 0.6667, 0.1167], ["N", 0.3333, 1.0, 0.1167], ["N", 0.1667, 0.1667, 0.1167], ["N", 0.3333, 0.5, 0.1167], ["N", 0.5, 0.8333, 0.1167], ["N", 0.5, 0.3333, 0.1167], ["N", 0.6667, 0.6667, 0.1167], ["N", 0.8333, 1.0, 0.1167], ["N", 0.6667, 0.1667, 0.1167], ["N", 0.8333, 0.5, 0.1167], ["N", 0.0, 0.8333, 0.1167], ["N", 1.0, 0.3333, 0.1167], ["Ga", 0.1667, 0.6667, 0.1558], ["Ga", 0.3333, 1.0, 0.1558], ["Ga", 0.1667, 0.1667, 0.1558], ["Ga", 0.3333, 0.5, 0.1558], ["Ga", 0.5, 0.8333, 0.1558], ["Ga", 0.5, 0.3333, 0.1558], ["Ga", 0.6667, 0.6667, 0.1558], ["Ga", 0.8333, 1.0, 0.1558], ["Ga", 0.6667, 0.1667, 0.1558], ["Ga", 0.8333, 0.5, 0.1558], ["Ga", 0.0, 0.8333, 0.1558], ["Ga", 1.0, 0.3333, 0.1558], ["N", 0.0, 0.5, 0.1686], ["N", 0.1667, 0.8333, 0.1686], ["N", 0.0, 0.0, 0.1686], ["N", 0.1667, 0.3333, 0.1686], ["N", 0.3333, 0.6667, 0.1686], ["N", 0.3333, 0.1667, 0.1686], ["N", 0.5, 0.5, 0.1686], ["N", 0.6667, 0.8333, 0.1686], ["N", 0.5, 0.0, 0.1686], ["N", 0.6667, 0.3333, 0.1686], ["N", 0.8333, 0.6667, 0.1686], ["N", 0.8333, 0.1667, 0.1686], ["Ga", 0.0, 0.5, 0.2077], ["Ga", 0.1667, 0.8333, 0.2077], ["Ga", 0.0, 0.0, 0.2077], ["Ga", 0.1667, 0.3333, 0.2077], ["Ga", 0.3333, 0.6667, 0.2077], ["Ga", 0.3333, 0.1667, 0.2077], ["Ga", 0.5, 0.5, 0.2077], ["Ga", 0.6667, 0.8333, 0.2077], ["Ga", 0.5, 0.0, 0.2077], ["Ga", 0.6667, 0.3333, 0.2077], ["Ga", 0.8333, 0.6667, 0.2077], ["Ga", 0.8333, 0.1667, 0.2077], ["N", 0.1667, 0.6667, 0.2205], ["N", 0.3333, 1.0, 0.2205], ["N", 0.1667, 0.1667, 0.2205], ["N", 0.3333, 0.5, 0.2205], ["N", 0.5, 0.8333, 0.2205], ["N", 0.5, 0.3333, 0.2205], ["N", 0.6667, 0.6667, 0.2205], ["N", 0.8333, 1.0, 0.2205], ["N", 0.6667, 0.1667, 0.2205], ["N", 0.8333, 0.5, 0.2205], ["N", 0.0, 0.8333, 0.2205], ["N", 1.0, 0.3333, 0.2205], ["H", 0.3333, 1.0, 0.2409], ["H", 0.1667, 0.1667, 0.2409], ["H", 0.3333, 0.5, 0.2409], ["H", 0.5, 0.8333, 0.2409], ["H", 0.6667, 0.6667, 0.2409], ["H", 0.6667, 0.1667, 0.2409], ["H", 0.8333, 0.5, 0.2409], ["H", 0.0, 0.8333, 0.2409], ["H", 1.0, 0.3333, 0.2409], ["O", 0.0893, 0.4281, 0.7919], ["O", 0.6746, 0.0563, 0.8474], ["Sr", 0.162, 0.0022, 0.6284], ["O", 0.6951, 0.644, 0.8352], ["Sr", 0.8226, 0.1599, 0.8838], ["O", 0.8601, 0.209, 0.7288], ["Sr", 0.8415, 0.3077, 0.7722], ["O", 0.0123, 0.0689, 0.5981], ["O", 0.6572, 0.3465, 0.5987], ["O", 0.8887, 0.9709, 0.8953], ["O", 0.7871, 0.3337, 0.9112], ["Sr", 0.5125, 0.0214, 0.6147], ["O", 0.3976, 0.5974, 0.7338], ["O", 0.7673, 0.4724, 0.7902], ["Sr", 0.1303, 0.9127, 0.802], ["Sr", 0.7641, 0.9081, 0.8257], ["O", 0.6558, 0.9487, 0.6417], ["Sr", 0.2745, 0.2169, 0.8632], ["O", 0.4486, 0.4603, 0.5983], ["Sr", 0.4461, 0.8377, 0.9388], ["O", 0.6138, 0.0873, 0.7825], ["O", 0.4848, 0.2185, 0.8573], ["Nb", 0.4623, 0.9174, 0.7932], ["O", 0.0107, 0.7847, 0.7087], ["O", 0.6735, 0.3754, 0.7275], ["O", 0.1524, 0.8165, 0.5978], ["Nb", 0.1908, 0.6937, 0.6257], ["O", 0.6173, 0.5892, 0.6976], ["O", 0.2975, 0.612, 0.856], ["Nb", 0.997, 0.8993, 0.881], ["O", 0.9518, 0.4868, 0.7374], ["Nb", 0.8323, 0.6119, 0.8174], ["Sr", 0.6373, 0.2362, 0.8239], ["Nb", 0.8286, 0.0061, 0.624], ["O", 0.304, 0.8677, 0.6435], ["O", 0.1553, 0.5417, 0.9027], ["Sr", 0.4384, 0.5634, 0.8253], ["O", 0.079, 0.0332, 0.9645], ["Sr", 0.8115, 0.0581, 0.6871], ["Sr", 0.8247, 0.6234, 0.7481], ["O", 0.2997, 0.0628, 0.7015], ["Sr", 0.0457, 0.5564, 0.8603], ["O", 0.2528, 0.3601, 0.9107], ["O", 0.9254, 0.7099, 0.8892], ["Nb", 0.0702, 0.2889, 0.8154], ["O", 0.3751, 0.3417, 0.9742], ["O", 0.9308, 0.1269, 0.7982], ["Sr", 0.518, 0.6754, 0.6289], ["Sr", 0.5252, 0.5789, 0.9469], ["Nb", 0.3193, 0.5369, 0.8892], ["O", 0.8778, 0.7647, 0.7919], ["O", 0.6709, 0.1786, 0.6914], ["Sr", 0.4501, 0.9703, 0.6845], ["O", 0.5916, 0.0517, 0.9106], ["O", 0.3198, 0.2722, 0.6414], ["O", 0.8577, 0.4497, 0.6805], ["Sr", 0.1051, 0.4092, 0.9435], ["O", 0.878, 0.1786, 0.9591], ["O", 0.5264, 0.7975, 0.8044], ["Sr", 0.16, 0.3464, 0.6241], ["O", 0.0158, 0.6351, 0.6396], ["O", 0.7099, 0.8389, 0.5975], ["O", 0.1091, 0.9841, 0.7547], ["O", 0.0212, 0.9614, 0.8456], ["Sr", 0.1938, 0.5916, 0.7525], ["O", 0.8931, 0.9071, 0.6446], ["Sr", 0.8857, 0.5667, 0.9339], ["O", 0.0621, 0.4924, 0.5986], ["O", 0.5283, 0.2026, 0.6449], ["O", 0.7206, 0.7875, 0.7415], ["Sr", 0.8987, 0.0221, 0.7533], ["Nb", 0.5699, 0.7011, 0.7181], ["Sr", 0.6339, 0.4483, 0.8758], ["O", 0.3668, 0.1492, 0.5974], ["O", 0.5742, 0.8433, 0.6973], ["Nb", 0.8069, 0.343, 0.7117], ["O", 0.3762, 0.9679, 0.8195], ["Nb", 0.627, 0.2142, 0.9324], ["O", 0.7956, 0.6823, 0.9605], ["Sr", 0.2695, 0.1746, 0.9347], ["O", 0.1765, 0.0071, 0.8949], ["O", 0.4698, 0.6758, 0.9082], ["Sr", 0.5102, 0.3227, 0.6898], ["Sr", 0.8374, 0.3649, 0.6336], ["O", 0.2415, 0.2991, 0.8183], ["O", 0.0295, 0.5517, 0.9639], ["O", 0.7705, 0.1248, 0.597], ["Sr", 0.8514, 0.6667, 0.6694], ["O", 0.6284, 0.8237, 0.9619], ["O", 0.6941, 0.3481, 0.9624], ["Sr", 0.8547, 0.952, 0.944], ["O", 0.9277, 0.1844, 0.6424], ["O", 0.4214, 0.4634, 0.8681], ["Nb", 0.4936, 0.3281, 0.6245], ["O", 0.0116, 0.3089, 0.8489], ["O", 0.0259, 0.6976, 0.8256], ["Nb", 0.1199, 0.9712, 0.7178], ["O", 0.2591, 0.5824, 0.6405], ["O", 0.3203, 0.8305, 0.7683], ["O", 0.0118, 0.0474, 0.708], ["O", 0.3307, 0.6122, 0.9639], ["O", 0.5092, 0.2693, 0.9183], ["O", 0.3678, 0.7467, 0.5972], ["Sr", 0.4536, 0.992, 0.8676], ["O", 0.8012, 0.46, 0.8441], ["O", 0.5016, 0.0577, 0.9614], ["O", 0.6138, 0.4895, 0.6438]]}, "structure_after_r2scan": {"lattice_angstrom": [[9.567, 5.524, 0.0], [-9.567, 5.524, 0.0], [0.0, 0.0, 50.007]], "sites_fractional": [["Ga", 0.0114, 0.5011, 0.5641], ["Ga", 0.1632, 0.8277, 0.5628], ["Ga", 0.9997, 0.0095, 0.5631], ["Ga", 0.1671, 0.3348, 0.5547], ["Ga", 0.3353, 0.6775, 0.5635], ["Ga", 0.3399, 0.1659, 0.5629], ["Ga", 0.4898, 0.491, 0.5631], ["Ga", 0.674, 0.8351, 0.5619], ["Ga", 0.5005, 0.9998, 0.5522], ["Ga", 0.6644, 0.3386, 0.5625], ["Ga", 0.8332, 0.6671, 0.5566], ["Ga", 0.8242, 0.1599, 0.5627], ["N", 0.1677, 0.667, 0.548], ["N", 0.3288, 0.9946, 0.5478], ["N", 0.173, 0.1687, 0.5486], ["N", 0.3322, 0.5075, 0.5486], ["N", 0.5072, 0.8346, 0.5476], ["N", 0.4984, 0.3333, 0.5477], ["N", 0.661, 0.6593, 0.549], ["N", 0.8346, 0.002, 0.5475], ["N", 0.6654, 0.1728, 0.5476], ["N", 0.8409, 0.5019, 0.5497], ["N", 0.9992, 0.8391, 0.5495], ["N", 0.9944, 0.3275, 0.5487], ["Ga", 0.1668, 0.6665, 0.5098], ["Ga", 0.3302, 0.9993, 0.5087], ["Ga", 0.1676, 0.1653, 0.5092], ["Ga", 0.3351, 0.503, 0.5092], ["Ga", 0.5008, 0.8308, 0.5086], ["Ga", 0.4997, 0.3334, 0.5096], ["Ga", 0.6646, 0.6652, 0.5094], ["Ga", 0.8337, 0.0005, 0.5095], ["Ga", 0.669, 0.17, 0.5086], ["Ga", 0.8349, 0.4992, 0.5098], ["Ga", 0.0011, 0.8356, 0.5096], ["Ga", 0.9974, 0.3327, 0.5093], ["N", 0.0, 0.5, 0.4963], ["N", 0.1667, 0.8333, 0.4963], ["N", 0.0, 0.0, 0.4963], ["N", 0.1667, 0.3333, 0.4963], ["N", 0.3333, 0.6667, 0.4963], ["N", 0.3333, 0.1667, 0.4963], ["N", 0.5, 0.5, 0.4963], ["N", 0.6667, 0.8333, 0.4963], ["N", 0.5, 0.0, 0.4963], ["N", 0.6667, 0.3333, 0.4963], ["N", 0.8333, 0.6667, 0.4963], ["N", 0.8333, 0.1667, 0.4963], ["Ga", 0.0, 0.5, 0.4572], ["Ga", 0.1667, 0.8333, 0.4572], ["Ga", 0.0, 0.0, 0.4572], ["Ga", 0.1667, 0.3333, 0.4572], ["Ga", 0.3333, 0.6667, 0.4572], ["Ga", 0.3333, 0.1667, 0.4572], ["Ga", 0.5, 0.5, 0.4572], ["Ga", 0.6667, 0.8333, 0.4572], ["Ga", 0.5, 0.0, 0.4572], ["Ga", 0.6667, 0.3333, 0.4572], ["Ga", 0.8333, 0.6667, 0.4572], ["Ga", 0.8333, 0.1667, 0.4572], ["N", 0.1667, 0.6667, 0.4444], ["N", 0.3333, 1.0, 0.4444], ["N", 0.1667, 0.1667, 0.4444], ["N", 0.3333, 0.5, 0.4444], ["N", 0.5, 0.8333, 0.4444], ["N", 0.5, 0.3333, 0.4444], ["N", 0.6667, 0.6667, 0.4444], ["N", 0.8333, 1.0, 0.4444], ["N", 0.6667, 0.1667, 0.4444], ["N", 0.8333, 0.5, 0.4444], ["N", 0.0, 0.8333, 0.4444], ["N", 1.0, 0.3333, 0.4444], ["Ga", 0.1667, 0.6667, 0.4053], ["Ga", 0.3333, 1.0, 0.4053], ["Ga", 0.1667, 0.1667, 0.4053], ["Ga", 0.3333, 0.5, 0.4053], ["Ga", 0.5, 0.8333, 0.4053], ["Ga", 0.5, 0.3333, 0.4053], ["Ga", 0.6667, 0.6667, 0.4053], ["Ga", 0.8333, 1.0, 0.4053], ["Ga", 0.6667, 0.1667, 0.4053], ["Ga", 0.8333, 0.5, 0.4053], ["Ga", 0.0, 0.8333, 0.4053], ["Ga", 1.0, 0.3333, 0.4053], ["N", 0.0, 0.5, 0.3925], ["N", 0.1667, 0.8333, 0.3925], ["N", 0.0, 0.0, 0.3925], ["N", 0.1667, 0.3333, 0.3925], ["N", 0.3333, 0.6667, 0.3925], ["N", 0.3333, 0.1667, 0.3925], ["N", 0.5, 0.5, 0.3925], ["N", 0.6667, 0.8333, 0.3925], ["N", 0.5, 0.0, 0.3925], ["N", 0.6667, 0.3333, 0.3925], ["N", 0.8333, 0.6667, 0.3925], ["N", 0.8333, 0.1667, 0.3925], ["Ga", 0.0, 0.5, 0.3533], ["Ga", 0.1667, 0.8333, 0.3533], ["Ga", 0.0, 0.0, 0.3533], ["Ga", 0.1667, 0.3333, 0.3533], ["Ga", 0.3333, 0.6667, 0.3533], ["Ga", 0.3333, 0.1667, 0.3533], ["Ga", 0.5, 0.5, 0.3533], ["Ga", 0.6667, 0.8333, 0.3533], ["Ga", 0.5, 0.0, 0.3533], ["Ga", 0.6667, 0.3333, 0.3533], ["Ga", 0.8333, 0.6667, 0.3533], ["Ga", 0.8333, 0.1667, 0.3533], ["N", 0.1667, 0.6667, 0.3405], ["N", 0.3333, 1.0, 0.3405], ["N", 0.1667, 0.1667, 0.3405], ["N", 0.3333, 0.5, 0.3405], ["N", 0.5, 0.8333, 0.3405], ["N", 0.5, 0.3333, 0.3405], ["N", 0.6667, 0.6667, 0.3405], ["N", 0.8333, 1.0, 0.3405], ["N", 0.6667, 0.1667, 0.3405], ["N", 0.8333, 0.5, 0.3405], ["N", 0.0, 0.8333, 0.3405], ["N", 1.0, 0.3333, 0.3405], ["H", 0.3333, 1.0, 0.3201], ["H", 0.1667, 0.1667, 0.3201], ["H", 0.3333, 0.5, 0.3201], ["H", 0.5, 0.8333, 0.3201], ["H", 0.6667, 0.6667, 0.3201], ["H", 0.6667, 0.1667, 0.3201], ["H", 0.8333, 0.5, 0.3201], ["H", 0.0, 0.8333, 0.3201], ["H", 1.0, 0.3333, 0.3201], ["Ga", 0.002, 0.5084, 0.9984], ["Ga", 0.1645, 0.8347, 0.0059], ["Ga", 0.0076, 0.0011, 0.9993], ["Ga", 0.1845, 0.3345, 0.0022], ["Ga", 0.3298, 0.6607, 0.9992], ["Ga", 0.3312, 0.1827, 0.0013], ["Ga", 0.4912, 0.4862, 0.006], ["Ga", 0.6536, 0.8263, 0.9981], ["Ga", 0.5034, 0.0126, 0.9982], ["Ga", 0.6756, 0.334, 0.9988], ["Ga", 0.8254, 0.6657, 0.9968], ["Ga", 0.8406, 0.1643, 0.995], ["N", 0.1697, 0.6705, 0.0134], ["N", 0.3317, 0.0087, 0.0113], ["N", 0.1625, 0.1636, 0.0158], ["N", 0.3357, 0.5038, 0.0159], ["N", 0.4926, 0.8378, 0.0116], ["N", 0.5087, 0.329, 0.0144], ["N", 0.6581, 0.6617, 0.0125], ["N", 0.8315, 0.9927, 0.0105], ["N", 0.6762, 0.1682, 0.0117], ["N", 0.834, 0.5041, 0.0123], ["N", 0.9946, 0.8284, 0.0128], ["N", 0.0094, 0.3373, 0.0099], ["Ga", 0.1669, 0.6653, 0.0523], ["Ga", 0.3351, 0.0024, 0.0518], ["Ga", 0.1654, 0.1658, 0.0534], ["Ga", 0.3327, 0.5009, 0.0537], ["Ga", 0.4991, 0.8341, 0.0507], ["Ga", 0.5022, 0.332, 0.053], ["Ga", 0.6671, 0.6678, 0.0516], ["Ga", 0.8328, 0.9996, 0.0501], ["Ga", 0.6691, 0.1671, 0.0508], ["Ga", 0.8332, 0.501, 0.051], ["Ga", 0.9971, 0.8324, 0.052], ["Ga", 0.0003, 0.3332, 0.0502], ["N", 0.0, 0.5, 0.0647], ["N", 0.1667, 0.8333, 0.0647], ["N", 0.0, 0.0, 0.0647], ["N", 0.1667, 0.3333, 0.0647], ["N", 0.3333, 0.6667, 0.0647], ["N", 0.3333, 0.1667, 0.0647], ["N", 0.5, 0.5, 0.0647], ["N", 0.6667, 0.8333, 0.0647], ["N", 0.5, 0.0, 0.0647], ["N", 0.6667, 0.3333, 0.0647], ["N", 0.8333, 0.6667, 0.0647], ["N", 0.8333, 0.1667, 0.0647], ["Ga", 0.0, 0.5, 0.1039], ["Ga", 0.1667, 0.8333, 0.1039], ["Ga", 0.0, 0.0, 0.1039], ["Ga", 0.1667, 0.3333, 0.1039], ["Ga", 0.3333, 0.6667, 0.1039], ["Ga", 0.3333, 0.1667, 0.1039], ["Ga", 0.5, 0.5, 0.1039], ["Ga", 0.6667, 0.8333, 0.1039], ["Ga", 0.5, 0.0, 0.1039], ["Ga", 0.6667, 0.3333, 0.1039], ["Ga", 0.8333, 0.6667, 0.1039], ["Ga", 0.8333, 0.1667, 0.1039], ["N", 0.1667, 0.6667, 0.1167], ["N", 0.3333, 1.0, 0.1167], ["N", 0.1667, 0.1667, 0.1167], ["N", 0.3333, 0.5, 0.1167], ["N", 0.5, 0.8333, 0.1167], ["N", 0.5, 0.3333, 0.1167], ["N", 0.6667, 0.6667, 0.1167], ["N", 0.8333, 1.0, 0.1167], ["N", 0.6667, 0.1667, 0.1167], ["N", 0.8333, 0.5, 0.1167], ["N", 0.0, 0.8333, 0.1167], ["N", 1.0, 0.3333, 0.1167], ["Ga", 0.1667, 0.6667, 0.1558], ["Ga", 0.3333, 1.0, 0.1558], ["Ga", 0.1667, 0.1667, 0.1558], ["Ga", 0.3333, 0.5, 0.1558], ["Ga", 0.5, 0.8333, 0.1558], ["Ga", 0.5, 0.3333, 0.1558], ["Ga", 0.6667, 0.6667, 0.1558], ["Ga", 0.8333, 1.0, 0.1558], ["Ga", 0.6667, 0.1667, 0.1558], ["Ga", 0.8333, 0.5, 0.1558], ["Ga", 0.0, 0.8333, 0.1558], ["Ga", 1.0, 0.3333, 0.1558], ["N", 0.0, 0.5, 0.1686], ["N", 0.1667, 0.8333, 0.1686], ["N", 0.0, 0.0, 0.1686], ["N", 0.1667, 0.3333, 0.1686], ["N", 0.3333, 0.6667, 0.1686], ["N", 0.3333, 0.1667, 0.1686], ["N", 0.5, 0.5, 0.1686], ["N", 0.6667, 0.8333, 0.1686], ["N", 0.5, 0.0, 0.1686], ["N", 0.6667, 0.3333, 0.1686], ["N", 0.8333, 0.6667, 0.1686], ["N", 0.8333, 0.1667, 0.1686], ["Ga", 0.0, 0.5, 0.2077], ["Ga", 0.1667, 0.8333, 0.2077], ["Ga", 0.0, 0.0, 0.2077], ["Ga", 0.1667, 0.3333, 0.2077], ["Ga", 0.3333, 0.6667, 0.2077], ["Ga", 0.3333, 0.1667, 0.2077], ["Ga", 0.5, 0.5, 0.2077], ["Ga", 0.6667, 0.8333, 0.2077], ["Ga", 0.5, 0.0, 0.2077], ["Ga", 0.6667, 0.3333, 0.2077], ["Ga", 0.8333, 0.6667, 0.2077], ["Ga", 0.8333, 0.1667, 0.2077], ["N", 0.1667, 0.6667, 0.2205], ["N", 0.3333, 1.0, 0.2205], ["N", 0.1667, 0.1667, 0.2205], ["N", 0.3333, 0.5, 0.2205], ["N", 0.5, 0.8333, 0.2205], ["N", 0.5, 0.3333, 0.2205], ["N", 0.6667, 0.6667, 0.2205], ["N", 0.8333, 1.0, 0.2205], ["N", 0.6667, 0.1667, 0.2205], ["N", 0.8333, 0.5, 0.2205], ["N", 0.0, 0.8333, 0.2205], ["N", 1.0, 0.3333, 0.2205], ["H", 0.3333, 1.0, 0.2409], ["H", 0.1667, 0.1667, 0.2409], ["H", 0.3333, 0.5, 0.2409], ["H", 0.5, 0.8333, 0.2409], ["H", 0.6667, 0.6667, 0.2409], ["H", 0.6667, 0.1667, 0.2409], ["H", 0.8333, 0.5, 0.2409], ["H", 0.0, 0.8333, 0.2409], ["H", 1.0, 0.3333, 0.2409], ["O", 0.038, 0.3808, 0.7897], ["O", 0.639, 0.0115, 0.8467], ["Sr", 0.1552, 0.9891, 0.6295], ["O", 0.6514, 0.5934, 0.8332], ["Sr", 0.7866, 0.1318, 0.8826], ["O", 0.8229, 0.1537, 0.7265], ["Sr", 0.7874, 0.2502, 0.7698], ["O", 0.0112, 0.0619, 0.5982], ["O", 0.6592, 0.3635, 0.5979], ["O", 0.8456, 0.9403, 0.8941], ["O", 0.7599, 0.313, 0.9109], ["Sr", 0.5041, 0.0107, 0.6173], ["O", 0.3546, 0.5663, 0.7289], ["O", 0.7128, 0.4109, 0.7889], ["Sr", 0.0878, 0.8497, 0.7981], ["Sr", 0.7233, 0.8672, 0.8247], ["O", 0.6528, 0.9375, 0.6399], ["Sr", 0.2384, 0.162, 0.8562], ["O", 0.4309, 0.4477, 0.5977], ["Sr", 0.438, 0.8287, 0.9396], ["O", 0.5656, 0.0306, 0.781], ["O", 0.4484, 0.1665, 0.8575], ["Nb", 0.4145, 0.8635, 0.7922], ["O", 0.9743, 0.73, 0.7104], ["O", 0.6279, 0.297, 0.7284], ["O", 0.1386, 0.8028, 0.5982], ["Nb", 0.1787, 0.6774, 0.6256], ["O", 0.5883, 0.5212, 0.703], ["O", 0.2709, 0.5883, 0.8549], ["Nb", 0.9572, 0.8726, 0.8801], ["O", 0.9031, 0.4281, 0.7349], ["Nb", 0.7839, 0.5567, 0.815], ["Sr", 0.5929, 0.1843, 0.8225], ["Nb", 0.829, 0.9971, 0.623], ["O", 0.2929, 0.8532, 0.6438], ["O", 0.1061, 0.4807, 0.8983], ["Sr", 0.3978, 0.5191, 0.8245], ["O", 0.0666, 0.0196, 0.9649], ["Sr", 0.7803, 0.0076, 0.6847], ["Sr", 0.7662, 0.5561, 0.7453], ["O", 0.2622, 0.0054, 0.6997], ["Sr", 0.0074, 0.5075, 0.8565], ["O", 0.2601, 0.3749, 0.9187], ["O", 0.8924, 0.6881, 0.8899], ["Nb", 0.0284, 0.2431, 0.812], ["O", 0.3315, 0.3275, 0.9765], ["O", 0.888, 0.0783, 0.796], ["Sr", 0.5157, 0.6751, 0.6305], ["Sr", 0.471, 0.5437, 0.9445], ["Nb", 0.2866, 0.5083, 0.8882], ["O", 0.8336, 0.7031, 0.788], ["O", 0.6199, 0.1102, 0.6908], ["Sr", 0.4047, 0.8934, 0.6881], ["O", 0.5596, 0.035, 0.9103], ["O", 0.3186, 0.2578, 0.6431], ["O", 0.8033, 0.393, 0.679], ["Sr", 0.0717, 0.3896, 0.9429], ["O", 0.8659, 0.1597, 0.9593], ["O", 0.4828, 0.7496, 0.8043], ["Sr", 0.1617, 0.3369, 0.6265], ["O", 0.0071, 0.6148, 0.6415], ["O", 0.7107, 0.8313, 0.5968], ["O", 0.0796, 0.9463, 0.7533], ["O", 0.9831, 0.9218, 0.8439], ["Sr", 0.1431, 0.5382, 0.7498], ["O", 0.8858, 0.8959, 0.6443], ["Sr", 0.8606, 0.5512, 0.9335], ["O", 0.0605, 0.4897, 0.5985], ["O", 0.5463, 0.2165, 0.6425], ["O", 0.6701, 0.747, 0.7397], ["Sr", 0.8635, 0.9732, 0.7514], ["Nb", 0.5322, 0.6464, 0.715], ["Sr", 0.5919, 0.399, 0.875], ["O", 0.3648, 0.1437, 0.5978], ["O", 0.5498, 0.7741, 0.6883], ["Nb", 0.7628, 0.2803, 0.7098], ["O", 0.3353, 0.9183, 0.819], ["Nb", 0.6024, 0.1983, 0.9323], ["O", 0.7982, 0.6828, 0.9616], ["Sr", 0.2429, 0.1597, 0.9333], ["O", 0.1331, 0.9903, 0.8945], ["O", 0.4302, 0.6621, 0.9057], ["Sr", 0.4751, 0.2583, 0.6887], ["Sr", 0.8268, 0.3427, 0.6314], ["O", 0.2042, 0.2624, 0.8143], ["O", 0.0132, 0.5457, 0.9635], ["O", 0.7681, 0.1249, 0.5971], ["Sr", 0.8252, 0.6233, 0.6698], ["O", 0.6131, 0.8034, 0.9623], ["O", 0.6785, 0.3354, 0.9623], ["Sr", 0.8403, 0.9255, 0.9439], ["O", 0.9249, 0.1714, 0.6424], ["O", 0.3652, 0.4095, 0.8681], ["Nb", 0.4922, 0.3308, 0.6239], ["O", 0.974, 0.2634, 0.8459], ["O", 0.9769, 0.6439, 0.8235], ["Nb", 0.0844, 0.92, 0.7168], ["O", 0.2521, 0.5736, 0.6416], ["O", 0.2643, 0.773, 0.7686], ["O", 0.9742, 0.9914, 0.706], ["O", 0.3084, 0.6034, 0.9646], ["O", 0.4857, 0.2594, 0.9199], ["O", 0.3626, 0.7397, 0.5977], ["Sr", 0.4202, 0.931, 0.8665], ["O", 0.7571, 0.4091, 0.8429], ["O", 0.4924, 0.0468, 0.9622], ["O", 0.5991, 0.4973, 0.6426]]}, "definitions": "The barrier for holes is the channel's valence edge less the insulator's, and that for electrons is the insulator's conduction edge less the channel's. By our own rule, the glass's valence edge passes over one filled level for every 20 anions, which in oxides usually puts it 0.2 to 0.7 eV under the highest, and with nitrogen can put it further. Its conduction edge passes over up to as many empty levels that are spread over fewer than ten atoms.", "run_times": ["r²SCAN and HSE06 on the channel's crystal (4 atoms): 11 s on 16 vCPUs (Intel Xeon).", "melt, quench and vibrations of the glass with PET-MAD, 6 runs (98 atoms): 1,514 to 1,613 s each on 4 vCPUs (AMD EPYC).", "r²SCAN relaxation of the glass in the DFT code, 6 runs (98 atoms): 319 to 792 s each on 16 vCPUs (AMD EPYC, Intel Xeon).", "levels of the glass in the DFT code, once with HSE06 and twice with dielectric-dependent PBE0, 6 runs (98 atoms): 214 to 408 s each on 16 vCPUs (AMD EPYC, Intel Xeon).", "melt and quench of the insulator on the channel with PET-MAD, 10 runs (275 atoms): 830 to 1,552 s each on 16 vCPUs (AMD EPYC, Intel Xeon).", "r²SCAN relaxation of the stack in the DFT code, 10 runs (365 atoms): 424 to 785 s each on 16 vCPUs (AMD EPYC, Intel Xeon)."]}